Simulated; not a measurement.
{"formula": "Mn6FeCo5", "space_group": "Immm", "property": "orbital make-up of the electronic states", "method": {"name": "r²SCAN, with Löwdin's projections of the states", "program": "our DFT code", "known_error": "In our tests on 61 crystals, our DFT code and VASP agreed within 0.05 eV on a centre and 1 point on a share nine times in ten, but another choice of orbitals often changes a share by 10 to 60% of itself, and typically moves a centre by 0.1 eV, or by 0.3 for an early metal's d and 0.7 for a metal's p."}, "notes": ["Our DFT code projects the states on free atoms' orbitals, made orthogonal by Löwdin's method, and our own script averages over energy, so counts and shares are approximate.", "A shell's centre is the mean energy of the middle 80% of its filled states, over all its element's atoms, and its marks are the means around their 10% and 90% points. Its count includes its share of the bonds, so a formally empty shell has one too.", "Energies are from the Fermi level, and states are counted down to −12 eV. A shell may have gaps between its marks, so its centre is a mean and needn't be a level. Weight in a distant band can pull a mark far out, and the centre too.", "Densities of states are of both spins, and are converged to about 5%, except beside narrow peaks and in dips. Those at the Fermi level are averaged over about 0.1 eV, so beside a steep edge they take in its tail.", "The rest of the states lies in shells that aren't named, such as most elements' outer s, or in no orbital, as between the atoms. Most metals' empty p shells aren't projected on, so their neighbours' counts and shares take in part of that weight.", "The remaining notes are on the crystal's structure and ground state.", "r²SCAN puts the magnetic metals Cr, Fe and Co too low in energy beside many of their compounds, so one that has been made can seem unstable, most of all where that element is among its competing phases.", "r²SCAN can give a metal moments that are too large, or that the real one lacks, and can choose the wrong order.", "r²SCAN's large moments on Mn made several metals' volumes over 5% too large in our tests."], "values": {"filled_shells": {"Mn 3d": {"electrons_per_atom": 5.7, "centre_eV": -2.26, "lower_mark_eV": -4.3, "upper_mark_eV": -0.7}, "Fe 3d": {"electrons_per_atom": 6.6, "centre_eV": -3.36, "lower_mark_eV": -4.5, "upper_mark_eV": -0.9}, "Co 3d": {"electrons_per_atom": 7.9, "centre_eV": -1.88, "lower_mark_eV": -3.9, "upper_mark_eV": -0.7}}, "states_at_the_fermi_level_per_eV_per_atom": 0.56, "mean_states_per_eV_per_atom_in_ranges_from_the_fermi_level": {"−1.5 to 0 eV": 1.86, "−0.3 to 0 eV": 0.66, "0 to 0.3 eV": 0.53, "0 to 1.5 eV": 0.5}, "shares_at_the_fermi_level_percent": {"Mn 3d": 37, "Co 3d": 32, "Fe 3d": 19, "the rest": 12}, "states_at_the_fermi_level_per_eV_per_atom_of_its_element": {"Mn 3d": 0.41, "Fe 3d": 1.26, "Co 3d": 0.44}}, "structure": {"cell": {"a": 4.058, "b": 5.761, "c": 12.16}, "sites": [["Mn", "4g", 0, 0.2597, 0], ["Mn", "8l", 0, 0.2452, 0.33], ["Fe", "2b", 0, 0.5, 0.5], ["Co", "2c", 0.5, 0.5, 0], ["Co", "4i", 0, 0, 0.1642], ["Co", "4j", 0.5, 0, 0.3329]], "relaxed_in": "r²SCAN", "starting_structure": "a calculated one from the Alexandria database"}, "ground_state": {"method": "r²SCAN", "program": "our DFT code", "energy_above_hull_meV_per_atom": 132, "magnetic_order": "ferrimagnetic"}, "notes_on_the_results": {"notes": ["Within 1.5 eV of the Fermi level the density of states, per eV and atom and averaged over about 0.1 eV, is highest (2.79) at −1.15 eV. It stays above half of that from −1.88 to −0.63 eV, which reaches beyond those 1.5 eV. Within 1.5 eV of the Fermi level it is lowest (0.30) at +1.20 eV."]}, "run_times": {"this_property": ["Our DFT code, r²SCAN single point with density of states (12 atoms, 9×9×9 k-mesh, 17×17×17 k-mesh for the density of states, spin-polarised): 2.6 min on 16 vCPUs (AMD EPYC)."]}}